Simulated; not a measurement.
{"formula": "La3AuSi3", "space_group": "Imm2", "property": "magnetic ground state among collinear orders", "method": {"name": "r²SCAN", "program": "dft", "known_error": "On metals with no moment on V to Ni or in an f shell in our tests, it told rightly whether a magnet has a net moment or is an antiferromagnet in 4 of 7, gave moments to 7 of 18 that have no magnetic order, and made weak magnets' moments several times too large. Its competing phases and elements may have used any of our builds. Put on one zero, their energies agreed within 0.13 meV per atom in nine of ten, but about one magnetic run in fifty ended in another state."}, "notes": ["The moments are spins alone, and a site's is that within a sphere whose radius is about 0.4 of its atom's shortest bond.", "A label such as La1 counts that element's sites, in the structure's order.", "The values with spin–orbit coupling rest on a further run, with no atom moved and the spins started along c. All the others leave it out.", "r²SCAN can give a metal moments that are too large, or that the real one lacks, and can choose the wrong order."], "caution": "Some of these results are doubtful; see the notes after them.", "values": {"magnetic_order": "antiferromagnetic", "kind_of_order_is_decided_in_this_method": true, "net_moment_μB_per_formula_unit": 0.0, "site_moments_μB": {"La1": [0.16, -0.16], "La2": [0.2, -0.2], "La3": [0.07, -0.07]}, "with_spin_orbit": {"sizes_of_spin_moments_μB": {"La": {"from": 0.06, "to": 0.19}}}, "without_it_on_the_same_k_points": {"sizes_of_spin_moments_μB": {"La": {"from": 0.06, "to": 0.2}}}, "list_of_orders": [{"order": "the ground state's order (spins opposed in all of the La1–La2 pairs at 7.00 Å)", "energy_meV_per_magnetic_atom": -5.3}, {"order": "parallel spins (0.2 μB on only half of the La)", "energy_meV_per_magnetic_atom": 0}, {"order": "no moments", "energy_meV_per_magnetic_atom": 24}]}, "structure": {"cell": {"a": 4.17, "b": 4.453, "c": 18.867}, "sites": [["La", "2a", 0, 0, 0], ["La", "2a", 0, 0, 0.3709], ["La", "2b", 0, 0.5, 0.6805], ["Au", "2b", 0, 0.5, 0.2482], ["Si", "2a", 0, 0, 0.5466], ["Si", "2a", 0, 0, 0.8244], ["Si", "2b", 0, 0.5, 0.1185]], "relaxed_in": "r²SCAN", "starting_structure": "a calculated one, made by putting other elements into a structure from the Materials Project or the Crystallography Open Database and relaxing it with the learned potential PET-OMat"}, "ground_state": {"method": "r²SCAN", "program": "dft", "energy_above_hull_meV_per_atom": 28}, "notes_on_the_results": {"notes": ["By their coarse meshes of k-points, the list's energies can be several meV off.", "Spins are parallel out to 6.10 Å, and opposed in all of the La1–La2 pairs at 7.00 Å and in none at 7.07 Å. The spins form (001) layers 2.4 to 7.0 Å apart, two up and two down.", "This is the lowest state found from six collinear starts. The list's distances and energies, per magnetic atom, are from rougher runs with fewer k-points, on the structure relaxed from parallel spins. With the two compared states relaxed and with the full k-points, this state lies 5.0 meV per magnetic atom below parallel spins. The atoms that count as magnetic here are 2/3 of the La."]}}